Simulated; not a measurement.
{"formula": "Ba2Ag4Ga3Sn", "space_group": "P-4m2", "property": "plasma frequency and Fermi velocity", "method": {"name": "r²SCAN", "program": "The DFT code and BoltzTraP2 26.3.1", "known_error": "In our tests on 28 metals, its plasma frequencies missed the measured ones by 13% in the median and were mostly too high, most of all in the magnets Fe and FeSn, at 1.7 and 2.6 times the measured."}, "notes": ["BoltzTraP2 interpolated the bands from 1365 irreducible k-points. The sums over the Fermi surface are at 300 K, without spin–orbit coupling. The plasma frequency is Drude's, unscreened. All electrons are taken to have one mean free path λ, which isn't calculated. Correlations that make electrons heavier are left out."], "values": {"plasma_frequency_eV": 4.06, "rms_fermi_velocity_1e5_m_per_s": 5.16, "resistivity_times_mean_free_path_1e-16_ohm_m2": 17.3, "lowest_plasma_frequency_eV": 1.93, "highest_plasma_frequency_eV": 4.78, "resistivity_times_mean_free_path_along_best_axis_1e-16_ohm_m2": 12.6, "resistivity_times_mean_free_path_along_worst_axis_1e-16_ohm_m2": 69.0}, "structure": {"cell": {"a": 4.715, "c": 10.927}, "sites": [["Ba", "2g", 0, 0.5, 0.2459], ["Ag", "1a", 0, 0, 0], ["Ag", "1b", 0.5, 0.5, 0], ["Ag", "2g", 0, 0.5, 0.6412], ["Ga", "1c", 0.5, 0.5, 0.5], ["Ga", "2g", 0, 0.5, 0.8873], ["Sn", "1d", 0, 0, 0.5]], "relaxed_in": "r²SCAN", "starting_structure": "a calculated one from the Alexandria database"}, "ground_state": {"method": "r²SCAN", "program": "dft", "energy_above_hull_meV_per_atom": 72, "magnetic_order": "none"}, "notes_on_the_results": {"notes": ["The plasma frequency is 4.78 eV in the ab plane and 1.93 along c, with a root mean square of 4.06. On their own k-mesh, these sums have 0.57 states per eV and atom at the Fermi level.", "The resistivity times λ is 12.6 × 10⁻¹⁶ Ω m² in the ab plane and 69.0 along c, with a harmonic mean of 17.3."]}, "run_times": {"this_property": ["r²SCAN single point with band energies (10 atoms, 196 k-points, bands at 40 k-points): 37 s on 4 vCPUs (AMD EPYC).", "r²SCAN single point with band energies, 9 runs (10 atoms, 196 k-points): from 18 s (bands at 228 k-points) to 48 s (bands at 320 k-points) on 16 vCPUs, summing to 5.5 min.", "BoltzTraP2, band interpolation and Boltzmann transport, 5 runs (10 atoms, 7 bands): from 3 s (40 irreducible k-points) to 13 s (1,365 irreducible k-points) on 4 vCPUs (AMD EPYC), summing to 32 s.", "Together these used 93 vCPU-minutes."]}}